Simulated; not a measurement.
{"formula": "CrB2", "space_group": "P6/mmm", "property": "vacancy", "of": {"defect": "B vacancy", "charge": 0}, "method": {"name": "r²SCAN supercell, relaxed in a fixed cell", "program": "dft", "known_error": "In 25 pure metals the vacancy's energy was 0.3 eV from the measured one on average and up to 1.1 eV off; no alloy or metallic compound was checked, and of magnetic compounds only two oxides, whose O vacancies were 0.3 and 0.9 eV too high."}, "notes": ["It is in an antiferromagnetic supercell of 96 atoms that repeats every 10.0 Å.", "In the compound the chemical potential of B is at most its element's, and wherever it is lower, the vacancy costs less by as much.", "The remaining notes are on the crystal's structure and ground state.", "A non-collinear magnetic order, of which none was calculated, may be lower.", "r²SCAN can give a metal moments that are too large, or that the real one lacks, and can choose the wrong order."], "caution": "The crystal's structure or ground state is in some doubt; see the notes after the results.", "values": {"formation_energy_with_its_atom_put_in_its_element_eV": 1.27, "the_same_with_no_atom_moved_eV": 1.4, "element_as": "α-rhombohedral B (space group R-3m)", "change_of_net_moment_muB": 0.3}, "structure": {"cell": {"a": 2.965, "c": 3.082}, "sites": [["Cr", "1a", 0, 0, 0], ["B", "2d", "1/3", "2/3", 0.5]], "relaxed_in": "r²SCAN", "starting_structure": "a measured one from the Crystallography Open Database"}, "ground_state": {"method": "r²SCAN", "program": "dft", "energy_above_hull_meV_per_atom": 0, "magnetic_order": "antiferromagnetic"}, "notes_on_the_results": {"notes": ["Relaxing moves the nearest atoms: 3 B by 0.07 Å inwards on average.", "A learned potential (PET-OMat) gave DFT its first guess, and found no other low minimum by pushing the atoms around this vacancy.", "The remaining notes are on the crystal's structure and ground state.", "In its magnetic order, a distortion strains the crystal by up to 0.5%, which is averaged out in the structure that is given."]}, "run_times": {"this_property": ["The learned potential PET-OMat, relaxations of a supercell with a vacancy (95 atoms, 1 defect position): 26 s on 16 vCPUs (AMD EPYC).", "r²SCAN relaxation in a fixed cell, 2 runs (3×3×3 k-mesh, spin-polarised): 95 s (96 atoms, 4 steps) and 96 s (95 atoms, 5 steps) on 16 vCPUs (AMD EPYC).", "r²SCAN single point, 3 runs (spin-polarised): from 8 s (6 atoms, 3,072 k-points) to 3.6 min (95 atoms, 192 k-points) on 16 vCPUs (AMD EPYC), summing to 4.8 min.", "r²SCAN single point (6 atoms, 432 k-points, spin-polarised): 6 s on 4 vCPUs (AMD EPYC).", "Together these used 2.2 vCPU-hours.", "Its runs, timed or not, include those on the perfect crystal, but not any shared ones behind its element's energy."]}}